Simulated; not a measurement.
{"formula": "NaTi2(AsO4)3", "space_group": "R-3c", "property": "large polarons", "method": {"name": "r²SCAN, by Fröhlich's model and Feynman's solution of it, from the band masses, the Born charges and the vibrations at Γ", "program": "dft", "known_error": "In our tests on six simple semiconductors and halides, the electrons' coupling lay within 20% of the value that follows from measurements in five (listed by Devreese, arXiv:cond-mat/0004497) and was half of it in CuCl (whose measured phonon we took from memory), and holes, edges of d or f bands and compounds of Pb, Bi or Po weren't tested."}, "notes": ["Spin–orbit coupling is left out. Where an edge is made of the levels of As, other than s levels, it can change that carrier's mass severalfold, and the other values change with the mass.", "Masses are in electron masses, at the polar phonons' energy from each band edge, and α is the Fröhlich coupling. The model leaves out short-range forces, which can trap a carrier whatever its α.", "The remaining notes are on the crystal's structure and ground state.", "In a wide-gap oxide of Ti, V, Nb, Ta, Mo or W, the gap in r²SCAN is typically 0 to 15% below the measured edge of absorption, by our tests."], "caution": "Some of these results are doubtful; see the notes after them.", "structure": {"cell": {"a": 8.889, "c": 22.172}, "sites": [["Na", "6b", 0, 0, 0], ["Ti", "12c", 0, 0, 0.1422], ["As", "18e", 0.2872, 0, 0.25], ["O", "36f", 0.0191, 0.1899, 0.1879], ["O", "36f", 0.0274, 0.1826, 0.9156]], "relaxed_in": "r²SCAN", "starting_structure": "a calculated one from the Materials Project"}, "values": {"electron_frohlich_coupling": null, "electron_polaron_binding_meV": null, "electron_polaron_mass_m_e": null, "hole_frohlich_coupling": null, "hole_polaron_binding_meV": null, "hole_polaron_mass_m_e": null, "mean_longitudinal_polar_phonon_meV": null}, "ground_state": {"method": "r²SCAN", "program": "dft", "energy_above_hull_meV_per_atom": 0, "magnetic_order": "none"}, "notes_on_the_results": {"notes": ["A vibration at Γ is too near zero to tell whether the crystal would distort. It lies at 21i cm⁻¹, and its kinetic energy is 100% O.", "ε∞ is 3.66. What follows is for the undistorted crystal, and leaves out any vibration that stays imaginary with the long wave's own field. By the others, 1/ε∞ − 1/ε₀, as a mean over directions, is 0.209. The longitudinal polar modes that screen most lie between 44 and 126 meV. Of all this, only ε∞ counts as a value.", "Electrons, at Γ: the conductivity mass is 5.6, and α uses ⟨√m⟩² = 5.8. Summed over the polar modes, α is 6.80, and with a mean phonon of 79 meV the length √(ħ/2mω) is 2.9 Å. The polaron is bound by 616 meV, and its mass is 81. The polaron's binding and mass are unsure, since so strongly coupled a carrier may well trap itself and hop, which a large polaron's model doesn't describe. None of these numbers for the electrons counts as a value, since the crystal may distort.", "Holes, at Γ: the conductivity mass is 2.1, and α uses ⟨√m⟩² = 2.2. Summed over the polar modes, α is 4.23, and with a mean phonon of 79 meV the length √(ħ/2mω) is 4.6 Å. The polaron is bound by 355 meV, and its mass is 7.1. With the band's anisotropy, the coupling is taken to add to the polaron's mass as α = 4.77 would in a round band. By direction and band, the masses run from about 1.5 to 5.8 or more, so one mass stands for them only roughly. So heavy a carrier, with so short a length, may really be a small polaron, which this model doesn't describe. None of these numbers for the holes counts as a value, since the crystal may distort."]}, "run_times": {"this_property": ["r²SCAN DFPT Γ-point phonons, permittivity and Born charges with their ground state (36 atoms, 25 k-points, further k-points of its own for the field's response): 2.5 min on 16 vCPUs (Intel Xeon).", "r²SCAN single point with band energies (36 atoms, 25 k-points, bands at 56 k-points): 21 s on 16 vCPUs (Intel Xeon).", "Together these used 46 vCPU-minutes."]}}